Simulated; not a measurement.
{"formula": "NaBiCu2O4", "space_group": "P4/nmm", "property": "relaxed structure and formation energy", "method": {"name": "r²SCAN", "program": "dft", "known_error": "On oxides and halides in our tests, it missed measured formation enthalpies by 0.07 eV per atom and volumes by 1% on average. Its competing phases and elements may have used any of our builds. Put on one zero, their energies agreed within 0.13 meV per atom in nine of ten, but about one magnetic run in fifty ended in another state."}, "notes": ["A learned potential took the relaxation's first steps, and DFT finished it. No distortion of lower symmetry was looked for, except any that an order of spins or orbitals brings, so the crystal may be unstable against one.", "The values with spin–orbit coupling rest on a further run, with no atom moved and the spins started along c. All the others leave it out. In our tests on four compounds of Pb, formation energies lay 0.12 eV per atom below measured enthalpies on average without the coupling, and 0.03 below with it.", "The hull is built from a list of measured and predicted phases of these elements, in the same method. Most of those were relaxed by a learned potential and then loosely by DFT, which in a few left the potential's cell as it was.", "In our tests the cohesive energies of 22 transition metals missed by 0.4 eV per atom on average, and a compound carries its elements' errors in proportion.", "Without spin–orbit coupling, which lowers free atoms of Tl, Pb, Bi and Po, the cohesive energy is too high.", "The formation energy is relative to bcc Na, rhombohedral Bi, fcc Cu and O₂ molecules.", "Our list of phases has no other structure of this formula, so none was compared.", "r²SCAN binds monovalent Cu in oxides too weakly against divalent Cu and the metal, by about 0.1 eV for each Cu atom in our test against measurement. So it makes Cu₂O unstable against CuO and Cu, though the real one is stable.", "Its gap is called direct or indirect in the zone of the magnetic cell, which is twice as large as the crystal's primitive cell and folds its bands.", "r²SCAN can choose the wrong magnetic order, or give one to a crystal that really has none."], "caution": "Some of these results are doubtful; see the notes after them.", "structure": {"origin_choice": 2, "cell": {"a": 7.296, "c": 4.168}, "sites": [["Na", "2a", 0.75, 0.25, 0], ["Bi", "2c", 0.25, 0.25, 0.0708], ["Cu", "4e", 0, 0, 0.5], ["O", "8i", 0.25, 0.5055, 0.3384]], "relaxed_in": "r²SCAN", "before_relaxation": {"source": "a calculated one, made by putting other elements into a structure from the Materials Project or the Crystallography Open Database and relaxing it with the learned potential PET-OMat", "space_group": "P4/nmm", "origin_choice": 2, "cell": {"a": 7.407, "c": 4.145}, "sites": [["Na", "2a", 0.75, 0.25, 0], ["Bi", "2c", 0.25, 0.25, 0.0676], ["Cu", "4e", 0, 0, 0.5], ["O", "8i", 0.25, 0.5039, 0.3435]]}}, "values": {"formation_energy_eV_per_atom": -1.093, "energy_above_hull_meV_per_atom": 32, "cohesive_energy_eV_per_atom": 3.91, "band_gap_eV": 0.61, "gap_is_direct": false, "least_direct_gap_eV": 0.73, "density_g_per_cm3": 6.33, "volume_Å3_per_atom": 13.87, "magnetic_order": "antiferromagnetic", "kind_of_order_is_decided_in_this_method": true, "net_moment_μB_per_formula_unit": 0.0, "formation_energy_with_spin_orbit_eV_per_atom": -1.048, "band_gap_with_spin_orbit_eV": 0.61, "dimensions_of_bonding": 3, "is_polar": false, "nearest_neighbours_Å": {"Cu–O": 1.94, "Bi–O": 2.17, "Na–O": 2.27}, "neighbours": {"Na": "4 O at 2.27 Å [NaO₄ tetrahedron, angles 103 to 113°]", "Bi": "4 O at 2.17 Å [BiO₄, all to one side, with angles of 75 and 118°]", "Cu": "4 O at 1.94 Å [CuO₄ square, angles 85 to 95°]", "O": "2 Cu at 1.94 Å (139° apart), 1 Bi at 2.17 Å and 1 Na at 2.27 Å"}, "shortest_distances_of_other_pairs_Å": {"Bi–Cu": 3.14, "Na–Cu": 3.32, "Cu–Cu": 3.65, "Na–Bi": 3.66}, "lowest_mixture_of_other_formulas": [{"formula": "CuO", "space_group": "C2/c", "share_of_atoms": 0.5, "formation_energy_eV_per_atom": -0.771, "structure_is_from": "the Materials Project"}, {"formula": "NaBiO2", "space_group": "C2/c", "share_of_atoms": 0.5, "formation_energy_eV_per_atom": -1.479, "structure_is_from": "the Materials Project"}], "energy_above_that_mixture_meV_per_atom": 32}, "notes_on_the_results": {"notes": ["Through its 4 O, Na shares corners with 4 Bi and 8 Cu. Through its 4 O, Bi shares edges with 4 Cu, and corners with 4 Na. Through its 4 O, Cu shares edges with 2 Bi, and corners with 4 Na and 4 Cu (Cu–O–Cu 139°).", "Spin–orbit coupling changes the gap by at most a third, and on average narrows the direct gaps by under a third of the least one, so the bands are taken not to be inverted by it. Its band edges weren't searched for again with spin–orbit coupling, so its gap with that may be too wide.", "Without a U, the gap in r²SCAN of a compound with moments on an open d shell can be several times too narrow."]}, "run_times": {"relaxation_and_ground_state": ["r²SCAN single point, 10 runs: from 13 s (16 atoms, 80 k-points, light settings) to 45 s (32 atoms, 40 k-points, spin-polarised, light settings) on 4 vCPUs (Intel Xeon), summing to 4.0 min.", "r²SCAN single point, 14 runs (spin-polarised): from 4 s (16 atoms, 80 k-points, light settings) to 26 s (32 atoms, 40 k-points, light settings) on 16 vCPUs, summing to 3.8 min.", "r²SCAN relaxation, 3 runs (16 atoms, spin-polarised): from 10 s (180 k-points, 7 steps) to 12 s (225 k-points, 8 steps) on 16 vCPUs, summing to 32 s.", "r²SCAN single point with band energies, 3 runs (32 atoms, spin-polarised): from 15 s (36 k-points, bands at 10 k-points) to 21 s (5×5×5 k-mesh, bands at 6 k-points) on 16 vCPUs, summing to 54 s.", "r²SCAN+SOC single point with band energies (32 atoms, 36 k-points, bands at 10 k-points): 72 s on 16 vCPUs (Intel Xeon).", "Together these used 2.0 vCPU-hours."]}}